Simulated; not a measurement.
{"material": "AlN with Hf on 6.25% of the cation sites and compensating vacancies on 2.08% of the cation sites, as a (0001) film at +2% biaxial strain", "series": ["AlN with 3 Hf on cation sites and 1 cation vacancy, in a cell of 48 formula units, as a film: the strain changes", "AlN with 3 X on cation sites and 1 cation vacancy, in a cell of 48 formula units, as a film at +2% strain: the element X changes"], "method": "Plane-wave PAW DFT in our DFT code, with static nuclei, in a neutral periodic cell of 48 formula units, Al44Hf3N48. Structures were searched with the learned potential PET-MAD, which also proposed the steps, and relaxed on r²SCAN+rVV10's forces at the k-point (¼, ¼, ¼). Values in r²SCAN, PBEsol and LDA are each relaxed again in that functional, on its own lattice, and HSE06's are single points on the r²SCAN+rVV10 structures. Energies, gaps and charges are taken on four k-points that include Γ, after a search for lower electronic states, which also tries spin in the main method, and in the others if the gap is narrow. A gap is between the last filled and the first empty level there, a defect's included. The smooth cutoff is centred at 570 eV, or 510 eV in HSE06. The film is a bulk cell with no surfaces, whose plane is held at this strain from the same composition's stress-free wurtzite phase (positive is tensile). Its height is free. The cations are in one fixed quasi-random arrangement. Coordinations are Hoppe's effective ones, with their weighted bond lengths. The dopants' and vacancies' sites aren't searched again in the reversed state, so it can differ in energy. Uniform reversal is a climbing elastic band on which the columns of atoms along c are held in step. The atoms are otherwise free. A barrier is its top over the starting state. That top wasn't tested for a second unstable direction, so a lower way may lie beside it. The polarisation is half the charge that a reversal moves along c, by Berry phases. Those phases, and the images' and the reversed state's energies, are at (¼, ¼, ¼). The steepest slope is the field along c at which the band's own path would run downhill throughout. Nothing is relaxed in a field, so it only estimates the intrinsic coercive field. Real films switch by nuclei and moving walls, at lower fields. The free path holds no atoms, and its barrier depends on the cell's size. It was searched with PET-MAD, on which its way between the saddles rests. The other methods have only the saddle that is highest in the main one.", "known_errors": ["The checks against measurements give mean differences, for r²SCAN+rVV10 unless another method is named. Our marks were set beforehand. A value's is in brackets, and changes between compositions or stresses have to be within 50% of their size, with 80% going the right way.", "The polarisation, against the remanent one of AlScN, AlBN, AlYN, AlGdN, GaScN and ZnMgO films: 7% off on 15 values (mark 10%); the changes are 37% off; 6 of 6 go the right way. This met our marks.", "The steepest slope of a uniform reversal's energy against its polarisation, in stress-free cells, against alloy films' coercive fields: 4.0 times as large on 9 values (mark 50%). This missed our marks. In clamped AlScN it's 6 times. Films switch by nuclei and moving walls.", "That slope's relative changes, against those of coercive fields: the changes are 39% off; 12 of 14 go the right way. This met our marks.", "Barriers have no measured values. Other dopants weren't checked, nor the effects of vacancies.", "VASP's r²SCAN+rVV10 differs by 1% on 6 barriers (of 228 meV per formula unit on average).", "In undoped crystals, on 24 barriers (of 409 meV per formula unit on average), the differences from the RPA are 3% for r²SCAN+rVV10, 4% for r²SCAN, 8% for PBEsol, 4% for LDA and 2% for HSE06.", "The free path is searched twice, the second time harder, and the lower sound one is kept. ", "Our DFT code warns that the Berry phases' mesh is coarse, but 2×2×4 k-points changed 7 polarisations by 0.2% at most.", "Another quasi-random arrangement of the dopants changed 12 uniform barriers by 4% on average, and 19 meV per formula unit at most."], "starting_state": {"r²SCAN+rVV10": {"a_A": 3.201, "c_A": 4.922, "c_over_a": 1.538, "mean_u": 0.3919, "least_and_most_buckling_of_a_column_A": [0.08, 0.59], "volume_per_cation_site_A3": 21.84, "by_element": {"Al": {"coordination": 4.0, "bond_A": 1.91, "bader_charge_e": 2.5}, "Hf": {"coordination": 4.2, "bond_A": 2.063, "bader_charge_e": 2.36}, "N": {"coordination": 3.9, "bond_A": 1.916, "bader_charge_e": -2.44}}, "mean_stress_in_the_plane_GPa": 8.0}, "gap_eV": {"r²SCAN+rVV10": 3.09, "HSE06": 3.81}}, "uniform_reversal": {"by the layered hexagonal structure": {"motion": "Each buckled layer flattens, and buckles the other way.", "barrier_meV_per_formula_unit": {"r²SCAN+rVV10": 222.8, "r²SCAN": 230.7, "PBEsol": 190.8, "LDA": 191.7, "HSE06": 223.1}, "polarisation_uC_per_cm2": {"r²SCAN+rVV10": 118.4, "r²SCAN": 118.6, "PBEsol": 116.7, "LDA": 118.3}, "steepest_slope_as_a_field_there_and_back_MV_per_cm": {"r²SCAN+rVV10": [21.4, 21.6], "r²SCAN": [22.1, 22.3], "PBEsol": [18.5, 18.6], "LDA": [18.9, 18.9]}, "reversed_state's_energy_meV_per_formula_unit": {"r²SCAN+rVV10": 1.6, "r²SCAN": 1.7, "PBEsol": 1.5, "LDA": 1.6}, "r²SCAN+rVV10": {"anions'_mean_travel_against_the_cations_A": 1.071, "effective_charge_of_an_anion_over_that_travel_e": -3.01, "images": {"charge_switched_uC_per_cm2": [0.0, 7.6, 18.6, 34.7, 56.5, 85.4, 119.0, 151.4, 180.5, 202.2, 218.4, 229.3, 236.8], "energy_meV_per_formula_unit": [0.0, 10.5, 40.1, 87.1, 144.1, 199.0, 222.9, 200.5, 145.9, 89.2, 41.7, 12.2, 1.6], "largest_force_left_eV_per_A": 0.05}}, "top": {"r²SCAN+rVV10": {"a_A": 3.201, "c_A": 4.371, "c_over_a": 1.365, "mean_u": 0.5002, "least_and_most_buckling_of_a_column_A": [0.0, 0.01], "volume_per_cation_site_A3": 19.39, "by_element": {"Al": {"coordination": 3.9, "bond_A": 1.875, "bader_charge_e": 2.52}, "Hf": {"coordination": 4.6, "bond_A": 2.033, "bader_charge_e": 2.34}, "N": {"coordination": 3.8, "bond_A": 1.883, "bader_charge_e": -2.46}}, "mean_stress_in_the_plane_GPa": -17.0}, "gap_eV": {"r²SCAN+rVV10": 3.22, "HSE06": 3.98}}}}, "lowest_free_path_found": {"search": "PET-MAD relaxed 10 paths, towards 1 reversed state. The one that was kept, by its r²SCAN+rVV10 top, began as the route by the layered hexagonal structure, taken by single columns. It has 20 high summits in PET-MAD, of which r²SCAN+rVV10 refined 1.", "barrier_meV_per_formula_unit": {"r²SCAN+rVV10": 70.2, "r²SCAN": 67.4, "PBEsol": 68.0, "LDA": 70.7, "HSE06": 67.6}, "r²SCAN+rVV10": {"barrier_eV_per_cell": 3.37, "barrier_over_the_lowest_uniform_one": 0.32, "columns_at_the_top": {"under a fifth of the way": 15, "on their way": 2, "over four fifths of the way": 7}}, "top": {"r²SCAN+rVV10": {"a_A": 3.201, "c_A": 4.977, "c_over_a": 1.555, "mean_u": 0.4619, "least_and_most_buckling_of_a_column_A": [-0.61, 0.63], "volume_per_cation_site_A3": 22.09, "by_element": {"Al": {"coordination": 3.9, "bond_A": 1.903, "bader_charge_e": 2.5}, "Hf": {"coordination": 4.2, "bond_A": 2.061, "bader_charge_e": 2.36}, "N": {"coordination": 3.8, "bond_A": 1.91, "bader_charge_e": -2.44}}, "mean_stress_in_the_plane_GPa": 6.7}, "gap_eV": {"r²SCAN+rVV10": 2.96, "HSE06": 3.69}}}, "changes": {"from": "AlN with Hf on 6.25% of the cation sites and compensating vacancies on 2.08% of the cation sites, as a (0001) film at 0% biaxial strain", "the barrier to uniform reversal by the layered hexagonal structure, in meV per formula unit": {"r²SCAN+rVV10": -130.0, "r²SCAN": -127.6, "PBEsol": -126.0, "LDA": -131.5, "HSE06": -127.9, "methods_agree_on_the_sign": "yes"}, "the barrier on the lowest free path found, in meV per formula unit": {"r²SCAN+rVV10": -10.4, "r²SCAN": -9.8, "PBEsol": -10.5, "LDA": -11.0, "HSE06": -10.1, "methods_agree_on_the_sign": "yes"}, "the polarisation that reverses by the layered hexagonal structure, in μC/cm²": {"r²SCAN+rVV10": -9.9, "r²SCAN": -9.6, "PBEsol": -10.4, "LDA": -10.8, "methods_agree_on_the_sign": "yes"}}, "r²SCAN+rVV10_structure_at_the_top_by_the_layered_hexagonal_structure": {"cell_A": [[9.604, 0.0, 0.0], [0.0, 11.089, 0.0], [0.0, 0.0, 8.741]], "fractional_positions": {"Al": "0.9978 0.0011 0.9721; 0.1650 0.2531 0.9752; 0.0019 0.1667 0.2214; 0.1646 0.4189 0.2219; 0.9962 0.0000 0.4723; 0.1652 0.2551 0.4693; 0.0032 0.1675 0.7230; 0.1623 0.4186 0.7228; 0.9986 0.5008 0.9736; 0.1638 0.7468 0.9720; 0.9984 0.6676 0.2215; 0.1622 0.9135 0.2115; 0.9979 0.5005 0.4712; 0.1617 0.7449 0.4730; 0.9991 0.6650 0.7233; 0.1614 0.9143 0.7332; 0.3325 0.9986 0.9728; 0.5029 0.2485 0.9830; 0.3309 0.1688 0.2117; 0.5016 0.4166 0.2217; 0.5037 0.2511 0.4604; 0.3300 0.1665 0.7336; 0.3309 0.5036 0.9831; 0.5041 0.7452 0.9402; 0.3323 0.6715 0.2223; 0.5015 0.9166 0.2088; 0.3310 0.5040 0.4617; 0.5074 0.7440 0.5085; 0.3262 0.6718 0.7234; 0.5022 0.9182 0.7348; 0.6697 0.9998 0.9714; 0.8348 0.2497 0.9732; 0.6700 0.1651 0.2210; 0.8344 0.4132 0.2219; 0.6710 0.9987 0.4727; 0.8350 0.2487 0.4712; 0.6707 0.1635 0.7231; 0.8396 0.4120 0.7227; 0.6729 0.5048 0.9491; 0.8284 0.7483 0.9387; 0.8360 0.9176 0.2210; 0.6737 0.5041 0.4955; 0.8288 0.7485 0.5063; 0.8362 0.9193 0.7234", "Hf": "0.3337 0.9980 0.4723; 0.4955 0.4152 0.7225; 0.6673 0.6685 0.2227", "N": "0.0013 0.0022 0.2205; 0.1667 0.2520 0.2208; 0.0033 0.1667 0.4720; 0.1657 0.4195 0.4681; 0.0023 0.0037 0.7244; 0.1684 0.2531 0.7242; 0.0017 0.1676 0.9728; 0.1666 0.4183 0.9769; 0.9980 0.5004 0.2218; 0.1645 0.7488 0.2208; 0.9964 0.6643 0.4743; 0.1544 0.9095 0.4710; 0.9999 0.4987 0.7234; 0.1622 0.7512 0.7246; 0.9971 0.6656 0.9709; 0.1654 0.9159 0.9738; 0.3316 0.0009 0.2178; 0.5000 0.2486 0.2202; 0.3336 0.1786 0.4704; 0.5004 0.4184 0.4706; 0.3292 0.0006 0.7261; 0.5005 0.2351 0.7238; 0.3327 0.1672 0.9749; 0.4990 0.4171 0.9739; 0.3344 0.5016 0.2230; 0.4886 0.7578 0.2224; 0.3332 0.6691 0.4725; 0.5120 0.9103 0.4745; 0.3181 0.5086 0.7222; 0.4865 0.7562 0.7250; 0.3328 0.6678 0.9735; 0.5006 0.9176 0.9690; 0.6671 0.9994 0.2200; 0.8359 0.2474 0.2231; 0.6672 0.1658 0.4692; 0.8351 0.4138 0.4736; 0.6684 0.0001 0.7245; 0.8359 0.2459 0.7217; 0.6684 0.1668 0.9753; 0.8350 0.4146 0.9715; 0.6685 0.4869 0.2220; 0.8449 0.7576 0.2227; 0.6682 0.6650 0.4669; 0.8339 0.9170 0.4740; 0.6774 0.4931 0.7231; 0.8446 0.7574 0.7225; 0.6668 0.6664 0.9789; 0.8339 0.9168 0.9708"}}, "run_times": ["one route's r²SCAN+rVV10 relaxations and elastic bands in our DFT code, with starts and steps from PET-MAD (95 atoms): 766 s on 8 vCPUs (AMD EPYC 9755).", "a search for paths with PET-MAD, and its r²SCAN+rVV10 saddles in our DFT code, 2 runs (95 atoms): 2,937 to 6,010 s each on 16 vCPUs (AMD EPYC 9755, Intel Xeon 6975P-C).", "r²SCAN+rVV10 single points in our DFT code, with a search for lower electronic states and Bader charges (95 atoms): 536 s on 8 vCPUs (AMD EPYC 9755).", "the phases, bands and saddle relaxed again in r²SCAN, in our DFT code, with steps from PET-MAD (95 atoms): 431 s on 8 vCPUs (AMD EPYC 9755).", "r²SCAN single points in our DFT code, with a search for lower electronic states (95 atoms): 196 s on 8 vCPUs (AMD EPYC 9755).", "the phases, bands and saddle relaxed again in PBEsol, in our DFT code, with steps from PET-MAD (95 atoms): 313 s on 8 vCPUs (AMD EPYC 9755).", "PBEsol single points in our DFT code, with a search for lower electronic states (95 atoms): 36 s on 8 vCPUs (AMD EPYC 9755).", "the phases, bands and saddle relaxed again in LDA, in our DFT code, with steps from PET-MAD (95 atoms): 330 s on 8 vCPUs (AMD EPYC 9755).", "LDA single points in our DFT code, with a search for lower electronic states (95 atoms): 51 s on 8 vCPUs (AMD EPYC 9755).", "HSE06 single points in our DFT code, with a search for lower electronic states (95 atoms): 23 s on one H100.", "r²SCAN+rVV10 single points in our DFT code, with a search for lower electronic states and Berry phases (95 atoms): 412 s on 8 vCPUs (AMD EPYC 9755).", "r²SCAN single points in our DFT code, with a search for lower electronic states and Berry phases (95 atoms): 452 s on 8 vCPUs (AMD EPYC 9755).", "PBEsol single points in our DFT code, with a search for lower electronic states and Berry phases (95 atoms): 80 s on 8 vCPUs (AMD EPYC 9755).", "LDA single points in our DFT code, with a search for lower electronic states and Berry phases (95 atoms): 101 s on 8 vCPUs (AMD EPYC 9755)."]}